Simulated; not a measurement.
{"formula": "MgO", "space_group": "Fm-3m", "property": "a dopant's or impurity's charge states, levels and formation energy", "of": {"defect": "F on O's site"}, "series": ["Guests on O's site in MgO (Fm-3m)", "F on O's site in different crystals"], "results": {"r²SCAN": {"method": {"name": "r²SCAN supercell at one k-point, searched from several starting structures in PBEsol, corrected for its size, and set against HSE06's band edges, with the energies of the states that are stable or nearly so from a larger supercell of 160 atoms", "program": "VASP 6.6.1 for the supercells and the alignment of the band edges, and our DFT code for the host's permittivities, gap in HSE06 and competing phases, with our own scripts for the search, the relaxations and the size correction", "known_error": "As it's run here, 16 levels of single donors were 0.12 eV from measured ones on average, or 39% of their mean depth. It gave no value for 4 more, which may be the harder ones. The tests of the method as it's run here weren't blind: the calculation, and our rules for which values count, were refined after results on those cases had been seen, though nothing was fitted to them. With earlier builds and no larger supercell, a blind test missed our pass mark on 20 donors, whose depths were 0.15 eV from measured ones on average (75% of the mean depth). Formation energies were checked only for 8 interstitial 3d metals in Si, and were 0.43 eV (16%) from measured ones on average, and mostly too low.", "formation_energies": "They are VASP's, all lowered by 0.09 eV, which is our DFT code's difference from it on single points at a charge of +1, each with its own elements. That is because VASP's PAW files here are lighter."}, "values": {"host_band_gap_in_HSE06_eV": 6.54, "stable_charges": [1, 0], "further_charges_may_be_stable": true, "transition_levels": [{"charges": "+1/0", "above_valence_band_eV": null, "below_conduction_band_eV": null}], "formation_energy_with_fermi_level_at_valence_band_top_eV": {"+1": -3.69, "0": null}, "formation_energy_with_fermi_level_in_mid_gap_eV": -0.42, "growth_for_these_energies": {"favours_the_defect": "most", "chemical_potentials_from_elements_at_0_K_eV": {"F": -5.76, "O": -5.95}, "in_equilibrium_with": ["elemental Mg", "solid MgF₂ from the Materials Project"]}}, "bader_charges": {"method": "Bader's partition of r²SCAN's density in our DFT code, on VASP's structures and spins, in units of e. They are usually much smaller than formal charges.", "by_the_cell's_charge": {"+1": {"guest": -0.97, "atom_that_it_replaces": -1.74, "nearest_neighbours": [{"element": "Mg", "count": 6, "mean_charge": 1.75, "in_the_perfect_crystal": 1.74}]}}}, "second_code": {"method": "Our DFT code repeated the stable states in r²SCAN as single points on VASP's structures and spins, with its own PAW files and its own energies of the elements. It then searched each for a lower electronic state, with the spin free and the atoms held. The structures, the band edges, any change in a larger supercell and any hydrogen-like estimate are taken from the first calculation, so those aren't checked.", "formation_energy_from_the_elements_in_mid_gap": {"VASP_eV": -0.15, "dft_eV": -0.24, "difference_as_percent": -59.1}, "search_by_charge": {"+1": "It found no state more than 0.05 eV lower."}}}, "HSE06": {"method": {"name": "HSE06 supercell at one k-point, with the atoms relaxed from where r²SCAN left them after a search in PBEsol, and corrected for its size, with r²SCAN's changes of energy in a larger supercell of 160 atoms", "program": "Our DFT code, after the semilocal runs in VASP 6.6.1, with our own scripts for the search, the relaxations and the size correction", "known_error": "As it's run here, 19 levels of single donors were 0.10 eV from measured ones on average, or 32% of their mean depth. It gave no value for 1 more, which may be the harder ones. The tests of the method as it's run here weren't blind: the calculation, and our rules for which values count, were refined after results on those cases had been seen, though nothing was fitted to them. With an earlier build of VASP, no larger supercell and the atoms held, a blind test missed our pass mark on 20 donors, whose depths were 0.13 eV from measured ones on average (59% of the mean depth)."}, "values": {"host_band_gap_eV": 6.54, "stable_charges": [1, 0], "further_charges_may_be_stable": true, "transition_levels": [{"charges": "+1/0", "above_valence_band_eV": null, "below_conduction_band_eV": null}]}}, "DD-RSH-CAM": {"method": {"name": "DD-RSH-CAM supercell at one k-point, with the atoms relaxed from where r²SCAN left them after a search in PBEsol, and corrected for its size, with r²SCAN's changes of energy in a larger supercell of 160 atoms", "program": "Our DFT code, after the semilocal runs in VASP 6.6.1, with our own scripts for the search, the relaxations and the size correction", "known_error": "As it's run here, 20 levels of single donors were 0.15 eV from measured ones on average, or 50% of their mean depth, and mostly too deep. The tests of the method as it's run here weren't blind: the calculation, and our rules for which values count, were refined after results on those cases had been seen, though nothing was fitted to them. With an earlier build of VASP, no larger supercell and the atoms held, a blind test missed our pass mark on 17 donors, whose depths were 0.19 eV from measured ones on average (79% of the mean depth)."}, "values": {"host_band_gap_eV": 8.53, "stable_charges": [1, -1], "further_charges_may_be_stable": true, "transition_levels": [{"charges": "+1/-1", "above_valence_band_eV": 8.2, "below_conduction_band_eV": 0.32}]}}}, "agreement": "The functionals r²SCAN, HSE06 and DD-RSH-CAM agree that this defect can turn positive (a donor level), but not on whether it can also turn negative (an acceptor level): in r²SCAN and HSE06 it is stable at a charge of +1 and 0; in DD-RSH-CAM at +1 and −1. A level counts here however deep it is, and needn't dope the crystal. Further charges may be stable in each. No level has a value in two of them. Levels that aren't settled in r²SCAN and HSE06 are left out of this comparison, and may differ more. These results aren't independent: the hybrids start from r²SCAN's structures and spins, or from each other's, and try no other charge, and r²SCAN takes HSE06's band edges.", "formation_energy_from_the_elements_in_mid_gap": {"about": "The guest comes from its element at 0 K, and any atom that it replaces returns to its own, so no compound limits their chemical potentials. The Fermi level is in the middle of HSE06's gap, and each method has its own lowest charge there. The elements have r²SCAN's structures and magnetic orders in each method, but for weak moments and moves worth under 0.05 eV, and any change that r²SCAN found in a larger supercell is added in each. Unless it's noted otherwise, the r²SCAN and rev-vdW-DF2 values are VASP's, shifted by our DFT code's difference from it on single points in r²SCAN. The HSE06 value comes from the same code and supercells as its levels, with no dispersion forces. The rev-vdW-DF2 value comes from single points in VASP on r²SCAN's structures and spins, at each charge within 0.5 eV of the lowest in r²SCAN. HSE06's and rev-vdW-DF2's formation energies haven't been checked against measurements.", "r²SCAN": {"program": "VASP, shifted towards our DFT code", "charge": 1, "energy_eV": -0.24}, "HSE06": {"program": "our DFT code", "charge": 1, "energy_eV": -0.23, "by_charge_with_fermi_level_at_valence_band_top_eV": {"+1": -3.5}}, "rev-vdW-DF2": {"program": "VASP, shifted towards our DFT code", "charge": 1, "energy_eV": -0.09}, "agreement": {"on_the_sign": "too near zero to tell", "spread_eV": 0.15, "spread_as_percent_of_the_mean_size": 80}}, "explaining_quantities": {"about": "These are for the first supercell, and the charges that came out stable, except those whose energy is only an estimate. Each functional relaxes from the last one's structure, and stops once it's predicted to gain under 8 meV more (16 in r²SCAN, after its first step), so distances may be a few hundredths of an Å off its own minimum, or still the last one's. One k-point can split bonds that should be equal, by as much as 6% for a soft centre in a narrow gap, and so a splitting of that size doesn't show a real distortion. A guest's move off its site may be false too. Orbitals are Kohn–Sham ones at the supercell's one k-point, which misses the band edges, and count from that functional's own valence-band top with no correction for the cell's charge, so they aren't transition levels. The nearest atoms needn't all be bonded.", "host_band_edges_on_r²SCAN's_structure_with_the_mean_potentials_aligned": {"r²SCAN": {"valence_band_top_eV": 0.0, "conduction_band_bottom_eV": 5.66}, "HSE06": {"valence_band_top_eV": -0.84, "conduction_band_bottom_eV": 5.7}}, "host_static_permittivity_in_r²SCAN_principal_values": [9.8, 9.8, 9.8], "r²SCAN": {"moments_and_shares": "within VASP's atomic spheres", "nearest_atoms_of_the_replaced_atom_Å": {"Mg": [2.1, 2.1, 2.1, 2.1, 2.1, 2.1]}, "by_charge": {"+1": {"no_atom_moved_in_this_functional": true, "nearest_atoms_Å": {"Mg": [2.19, 2.2, 2.21, 2.2, 2.21, 2.21]}, "guest_off_its_site_Å": 0.01, "largest_move_of_a_host_atom_Å": 0.11, "the_cell's_moment_μB": 0, "highest_filled_orbital": {"eV": -0.18, "percent_on_the_guest": 0}, "lowest_empty_orbital": {"eV": 6.15, "percent_on_the_guest": 2}}}}, "HSE06": {"moments_and_shares": "Hirshfeld's and Voronoi's, in our DFT code", "nearest_atoms_of_the_replaced_atom_Å": {"Mg": [2.1, 2.1, 2.1, 2.1, 2.1, 2.1]}, "by_charge": {"+1": {"nearest_atoms_Å": {"Mg": [2.2, 2.21, 2.21, 2.21, 2.21, 2.21]}, "guest_off_its_site_Å": 0.01, "largest_move_of_a_host_atom_Å": 0.11, "the_cell's_moment_μB": 0, "highest_filled_orbital": {"eV": -0.2, "percent_on_the_guest": 0}, "lowest_empty_orbital": {"eV": 7.06, "percent_on_the_guest": 4}}}}, "DD-RSH-CAM": {"moments_and_shares": "Hirshfeld's and Voronoi's, in our DFT code", "nearest_atoms_of_the_replaced_atom_Å": {"Mg": [2.1, 2.1, 2.1, 2.1, 2.1, 2.1]}, "by_charge": {"+1": {"nearest_atoms_Å": {"Mg": [2.21, 2.21, 2.21, 2.21, 2.22, 2.22]}, "guest_off_its_site_Å": 0.01, "largest_move_of_a_host_atom_Å": 0.12, "the_cell's_moment_μB": 0, "highest_filled_orbital": {"eV": -0.2, "percent_on_the_guest": 0}, "lowest_empty_orbital": {"eV": 9.12, "percent_on_the_guest": 3}}, "-1": {"nearest_atoms_Å": {"Mg": [1.86, 1.86, 1.87], "O": [2.43, 2.44, 2.44]}, "guest_off_its_site_Å": 0.89, "largest_move_of_a_host_atom_Å": 0.17, "the_cell's_moment_μB": 0, "highest_filled_orbital": {"eV": 6.29, "percent_on_the_guest": 12}, "lowest_empty_orbital": {"eV": 9.63, "percent_on_the_guest": 2}}}}}, "structure": {"host": {"relaxed_in": "r²SCAN", "relaxed_by": "our DFT code", "cell": {"a": 4.204}, "sites": [["Mg", "4a", 0, 0, 0], ["O", "4b", 0.5, 0.5, 0.5]], "starting_structure": "a measured one from the Crystallography Open Database"}, "defect_in_r²SCAN": {"supercell_vectors_Å": [[-6.306, 4.204, 6.306], [-6.306, -6.306, 4.204], [6.306, 4.204, 6.306]], "the_16_nearest_atoms_from_the_guest_by_charge_Å": {"+1": [["Mg", 0.0, -2.19, 0.0], ["Mg", 0.0, 0.01, 2.2], ["Mg", 0.0, 0.0, -2.21], ["Mg", 2.2, 0.01, 0.0], ["Mg", -2.21, 0.01, 0.0], ["Mg", 0.0, 2.21, 0.0], ["O", 0.0, -2.07, 2.08], ["O", 0.0, -2.07, -2.08], ["O", 2.08, -2.07, 0.0], ["O", -2.08, -2.07, 0.0], ["O", 2.08, 0.01, 2.08], ["O", 0.0, 2.09, 2.07], ["O", 0.0, 2.08, -2.08], ["O", 2.08, 0.01, -2.08], ["O", -2.08, 0.01, 2.08], ["O", -2.08, 0.01, -2.08]]}}}, "notes": {"on all the methods": ["Charges from +1 to −1 were calculated, in a supercell of 78 atoms whose images lie 9.9 Å apart. There, at one mean-value k-point, away from Γ, VASP relaxed 16 defect structures with PBEsol, and then, with r²SCAN, the best at each charge that the defect held. A relaxation stops, often at its first step in the second functional, once it is predicted to gain under 4 meV more in the first or 8 meV in the second (16 after its first step), and that gain is counted. One that runs out of steps may have up to 50 meV left. The size correction (after Kumagai and Oba) uses a static permittivity of 9.8. Of the structures in PBEsol, 4 began from random distortions, at a charge of +1. Where PBEsol left other forms near the best there, the lowest few were relaxed in r²SCAN too. Last, two in PBEsol began from the best structure of a nearby charge. That stage found no clearly lower state that is counted.", "At a charge of −1 the extra electrons spread widely from each of the search's usual starting structures that settled in PBEsol, whose conduction band lies too low. So three distorted starting structures were relaxed again at a k-point where that band lies 1.20 eV higher. The lowest structure that kept those electrons localised was relaxed in r²SCAN at the usual k-point, and kept them there too.", "Only the nearest neighbours are listed, so longer bonds may be left out.", "Every value leaves out spin–orbit coupling, which in r²SCAN hardly changes the host's gap.", "The host was relaxed with its symmetry kept. On a coarser k-mesh that both codes took, VASP's gap with the supercell's PAW files differs from our DFT code's in HSE06 by −0.033 eV (−0.5%), and in DD-RSH-CAM by −0.105 eV (−1.2%). The conduction-band bottom is set by our DFT code's gap, so depths below it from VASP's cells would change by as much against VASP's own.", "DD-RSH-CAM's share of exact exchange comes from the electronic permittivity in r²SCAN, and wasn't made self-consistent. Fitted to the screening in the random-phase approximation on r²SCAN's bands, its inverse range is 1.47 Å⁻¹.", "The search can still miss a lower structure. In 91 settled defects of a random sample, twelve further random starting structures at each charge that they held lowered the least energy at some Fermi level by over 0.1 eV in 11, in r²SCAN's first supercell. The median of those falls was 0.4 eV (17% of the gap), and the largest 1.9 eV. Counting unstable charges too, 27 of 424 states fell by over 0.1 eV. This record's values include no such further random structures.", "To scale any error here, 0.1 eV is 1.5% of this crystal's gap in HSE06. The tests and other runs of ours that the methods' notes cite mostly used earlier builds of the programs."], "on r²SCAN": ["Aligned by the mean electrostatic potential, HSE06's valence-band top lies 0.84 eV below r²SCAN's, and its conduction-band bottom 0.04 eV above r²SCAN's, whose gap is 5.66 eV with the supercell's settings. Unless it is said below, a deep level stays put while those edges move, so its depth changes by that edge's shift.", "With r²SCAN, VASP also relaxed the states that are stable or nearly so in a larger supercell, of 160 atoms whose images lie 12.6 Å apart, and corrected them likewise. That changed their energies by +0.02 eV at +1. The results include those changes, while the structures are the first cell's. Any other charge takes the change of the nearest one that was repeated. Counting from the valence-band top, the first cell alone gave (+1/0) not settled.", "The level (+1/0) isn't settled: at a charge of 0, the search for a trapped electron found, as its lowest, one that has at most a quarter of its orbital on any one atom, and whose depth this method can't give. It isn't known whether the defect can turn negative.", "At a charge of +1, it has 6 Mg at 2.21 Å, where O had 6 Mg at 2.10 Å.", "These further numbers aren't settled. At a charge of 0 the search for a trapped electron found one that is bound by 0.27 eV, but only 12% of it lies on its leading atom. The distortion that traps the electron costs 1.53 eV, so that its light would peak at 4.74 eV.", "These numbers aren't settled, and are only for information. With the Fermi level at the valence-band top, the formation energy came out at 2.79 eV or less at a charge of 0. A bound isn't a run's energy, but that of the next charge with a weakly bound carrier added.", "With the Fermi level at the valence-band top, the formation energy is 10.28 eV at a charge of −1. By these runs that charge is never stable, and in a larger cell the defect may not keep it.", "F₂ and O₂ are taken as no richer than at 1000 K and 1 bar, and all else is at 0 K. With the Fermi level less than 3.69 eV above the valence-band top its energy is below zero, so it would form until it had pushed the Fermi level back.", "HSE06 often makes so wide a gap too narrow, by a few tenths of an eV or, in the widest, by over 2 eV, so levels may lie further from one edge or both than is given, and one just inside the true gap may be missed. The edges' error also passes into the formation energies of charged states, and of those with a shallow or localised carrier.", "The chemical potentials rest on energies at 0 K in r²SCAN, by our DFT code, of the elements, the host and any competing phases, each relaxed within its symmetry and searched for lower magnetic states in small cells. Those phases were picked from lists of known and predicted crystals by earlier calculations and learned potentials' estimates, so one may have been missed. Unmeasured cells that seem to be only the host with a little of the guest weren't counted."], "on HSE06": ["Our DFT code then relaxed the perfect cell and three of the defect's structures in HSE06, on the same lattice. The perfect cell's atoms hardly moved. The valence-band top is the perfect cell's highest level, moved by HSE06's step from its k-point to the true top, and the gap of 6.5 eV is HSE06's by our DFT code.", "At each structure's end our DFT code searched for a lower electronic state, with the net spin free. The atoms were held in that search, so it can miss a state that is lower only once they have moved. For the states that count it found none more than 0.03 eV lower.", "With r²SCAN, VASP also relaxed the states that are stable or nearly so in a larger supercell, of 160 atoms whose images lie 12.6 Å apart, and corrected them likewise. That changed their energies by +0.02 eV at +1. HSE06 wasn't run in that cell, and its energies at those charges are given the same changes. Any other charge takes the change of the nearest one that was repeated.", "As the Fermi level rises through the gap, the defect's charge goes from +1 to 0. (+1/0) isn't settled: at a charge of 0, the search for a trapped electron found, as its lowest, one that has at most a quarter of its orbital on any one atom, and whose depth this method can't give. It isn't known whether the defect can turn negative.", "Counting from the valence-band top, the study from r²SCAN's energies, in the same gap, has (+1/0) not settled.", "At a charge of +1, it has 6 Mg at 2.21 Å, where O had 6 Mg at 2.10 Å.", "At a charge of −1 it can rearrange, but the best such structure that was found misses being stable by 0.66 eV where it comes nearest: it has 3 Mg at 1.89 Å, where O had 6 Mg at 2.10 Å (of which 3 Mg are now 2.67 Å away), and lies 0.8 Å off the site.", "The defect's own relaxation in HSE06 gained 0.00 eV at +1, 0.00 eV at 0 and 0.01 eV at −1.", "These further numbers aren't settled. By HSE06's own states, at +1, 0 and −1, (+1/0) lies 0.18 eV inside the conduction band. The energy of an electron in a wide orbital depends on the cell. At its one k-point, the perfect crystal's lowest empty level lies 0.71 eV above the conduction-band bottom, and the electron gains up to 0.18 eV by exchange with itself.", "HSE06 often makes so wide a gap too narrow, by a few tenths of an eV or, in the widest, by over 2 eV, so levels may lie further from one edge or both than is given, and one just inside the true gap may be missed."], "on DD-RSH-CAM": ["Our DFT code then relaxed the perfect cell and three of the defect's structures in DD-RSH-CAM, on the same lattice. The perfect cell's atoms hardly moved. The valence-band top is the perfect cell's highest level, moved by DD-RSH-CAM's step from its k-point to the true top, and the gap of 8.5 eV is DD-RSH-CAM's by our DFT code. DD-RSH-CAM's share of exact exchange falls from 100% at short range to 33% at long range, which is the inverse of the crystal's electronic permittivity, and is half way between at 0.3 Å.", "At each structure's end our DFT code searched for a lower electronic state, with the net spin free. The atoms were held in that search, so it can miss a state that is lower only once they have moved. For the states that count it found none more than 0.03 eV lower.", "With r²SCAN, VASP also relaxed the states that are stable or nearly so in a larger supercell, of 160 atoms whose images lie 12.6 Å apart, and corrected them likewise. That changed their energies by +0.02 eV at +1. DD-RSH-CAM wasn't run in that cell, and its energies at those charges are given the same changes. Any other charge takes the change of the nearest one that was repeated.", "As the Fermi level rises through the gap, the defect's charge goes from +1 to −1. (+1/−1) lies 8.20 eV above the valence-band top and 0.32 eV below the conduction-band bottom. It takes more than one electron at once, but there the charge 0 lies 0.06 eV higher, so near that a negative U isn't shown.", "Counting from the valence-band top, the study from r²SCAN's energies, in HSE06's gap of 6.5 eV, has (+1/0) not settled.", "At a charge of +1, it has 6 Mg at 2.21 Å, where O had 6 Mg at 2.10 Å. At a charge of −1, it has 3 Mg at 1.86 Å, where O had 6 Mg at 2.10 Å (of which 3 Mg are now 2.75 Å away), and lies 0.9 Å off the site.", "The defect's own relaxation in DD-RSH-CAM gained 0.00 eV at +1, 0.00 eV at 0 and 0.05 eV at −1.", "The following capture's numbers are only for information, and aren't settled, since one of its two states isn't counted as stable. At a charge of −1 the defect can capture a hole from the valence-band top, which frees 8.14 eV. Its luminescence isn't settled, since a carrier has a wide orbital, which in so small a cell gains too much by exchange with itself, so these numbers are only for information. The atoms then move, by 4.4 amu^½ Å in mass-weighted distance, and give 1.28 eV to phonons, so the emission peaks at 6.86 eV. Of that relaxation, 0.48 eV is the correction for the cell's size, mostly for the ions' polarisation beyond it. The motion and its forces are only those within the cell. By the forces that set off that motion, the phonons' mean energy is 62 meV, and so the Huang–Rhys factor is 21. That makes the band 0.66 eV wide at half its height in the cold, and 0.73 eV at 300 K. The two states' parabolas cross 9.2 eV up, which is the classical barrier to capture without light. Any error in DD-RSH-CAM's gap passes into these energies. This capture is at the level (0/−1), 8.14 eV above the valence-band top and 0.39 eV below the conduction-band bottom. That isn't among the levels above, since the state at a charge of 0 misses being stable by 0.06 eV where it comes nearest. In that state, with one unpaired electron, it has 6 Mg at 2.21 Å, where O had 6 Mg at 2.10 Å.", "In our tests on oxides of Zn, Cd or main-group metals, DD-RSH-CAM's gap was usually wider than the measured one, in nine of them by 0.7 eV on average. So this gap may be too wide, and levels may lie nearer one edge or both than is given."]}, "run_times": ["HSE06 single point, with a search for lower states, in our DFT code (78 atoms): 170 s on 8 vCPUs (AMD EPYC).", "HSE06 relaxation, with a search for lower states, in our DFT code (78 atoms): 84 s on 8 vCPUs (AMD EPYC).", "HSE06 band edges of the host in our DFT code (2 atoms): 5 s on 16 vCPUs (AMD EPYC).", "HSE06 relaxation, with a search for lower states, in our DFT code, 3 runs (78 atoms): 12 to 17 s each on one H200.", "DD-RSH-CAM single point, with a search for lower states, in our DFT code (78 atoms): 275 s on 8 vCPUs (AMD EPYC).", "DD-RSH-CAM relaxation, with a search for lower states, in our DFT code (78 atoms): 141 s on 8 vCPUs (AMD EPYC).", "DD-RSH-CAM band edges of the host in our DFT code (2 atoms): 6 s on 16 vCPUs (AMD EPYC).", "DD-RSH-CAM relaxation, with a search for lower states, in our DFT code, 3 runs (78 atoms): 18 to 21 s each on one H200.", "DD-RSH-CAM single point, with a search for lower states, in our DFT code (78 atoms): 16 s on one H200.", "HSE06 single point of a reference in our DFT code, 2 runs (2 atoms): 5 to 10 s each on 8 vCPUs (AMD EPYC).", "r²SCAN single point, with a search for lower states, in our DFT code, 2 runs (78 atoms): 36 to 57 s each on 8 vCPUs (AMD EPYC, Intel Xeon).", "r²SCAN single point of a reference in our DFT code, 2 runs (2 atoms): 5 to 12 s each on 8 vCPUs (AMD EPYC)."]}